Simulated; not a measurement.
{"material": "amorphous SiO₂/largely crystalline HfO₂ with an oxide layer of 50% Li and 50% Sr", "family": "dipole layers between amorphous silica and largely crystalline hafnia", "design": {"dopant": "Sr", "codopant": "Li", "share": 50}, "added_cations_1e14_per_cm2": {"Li": 3.63, "Sr": 3.63}, "method": "Learned potentials made this structure. NEP89 quenched the two films, and PET-MAD relaxed them, and then, with every mass set to 25 u, melted the middle of the stack at 5000 K, held it at 3200 K for 4.5 ps, cooled it to 1400 K in 9 ps and then to 100 K, and relaxed it. r²SCAN at 500 eV (PAW, Γ point, dipole correction) then relaxed it for up to 12 steps, towards 0.12 eV/Å. Atoms tagged 0 stayed where the potentials put them, and those tagged 2 moved as one body. The undoped stacks' and crystalline oxides' values were calculated beforehand in the DFT code, with the same PAW files. A threshold shift is the vacuum step of a blank, which is the same stack with a layer of HfO₂, less this stack's.", "check_against_measurements": "This method missed its check: for six elements, differences between mean shifts were 0.32 V off, where 0.25 was allowed and predicting no change gives 0.44. That supports a large change's direction, and not its size. The other quantities are unchecked. No measured shift was compared for Li. Measured with Sr alone, in other stacks: the most negative of five caps of unknown dose (Kirsch et al., Applied Physics Letters, 2008), whose shifts were 0.25 to 0.6 V in size (Sivasubramani et al., VLSI Symposium 2007).", "limits": "There is no silicon channel, gate metal or fixed charge, and the layer was put at the interface by hand. The potentials have no explicit long-range electrostatics. PET-MAD's energies favour large dipoles more than r²SCAN's do, so it probably exaggerates differences between layers. The slab's free faces can set its gap. The melt's height is fixed by an assumed volume for each oxide, which the added thickness mostly repeats.", "note": "This is one small glass. Its step scatters from glass to glass by 0.6 to 1.2 V, depending on the layer, so only the mean of many is a prediction. A state's shares are as the DFT code divides it among the atoms, and another division would give other shares.", "zero_of_the_shifts": "The blank only adds HfO₂ to HfO₂, which should shift nothing, yet its vacuum step lies 0.26 ± 0.05 V from that of the stack with no layer, for an unknown cause. So the zero of these shifts is unsure by about that much, and those from the blank were mostly more negative than the measured ones.", "threshold_shift_of_all_cells_V": {"mean": -0.884, "standard_error": 0.082, "cells": 128, "mean_from_the_stack_with_no_layer": -0.619}, "r2SCAN": {"vacuum_step_hafnia_less_silica_eV": 0.559, "slab_gap_eV": 3.317, "highest_filled_state_shares": {"O": 0.93, "Si": 0.01, "Hf": 0.03, "Li": 0.0, "Sr": 0.03}, "lowest_empty_state_shares": {"O": 0.63, "Si": 0.28, "Hf": 0.0, "Li": 0.04, "Sr": 0.05}, "threshold_shift_V": -2.108, "largest_force_left_eV_per_angstrom": 0.083, "dopants": {"Li": {"effective_coordination_number": 3.14, "oxygen_bond_angstrom": 1.913, "share_of_its_oxygens_on_Si": 0.27, "share_of_its_oxygens_on_Hf": 0.82}, "Sr": {"effective_coordination_number": 4.58, "oxygen_bond_angstrom": 2.523, "share_of_its_oxygens_on_Si": 0.75, "share_of_its_oxygens_on_Hf": 0.44}}, "Si_O_Si_bridges": 42, "oxygens_on_one_Si": 12, "O_O_bonds": 0}, "structure_from_the_learned_potentials": {"cell_angstrom": [10.5, 10.5, 28.0], "elements": "O O Si O O O O O O O Si O O O Si Si O O Si Si O O Si Si O O Si O Si Si O Si Si Si Si Si O Si Si O Si O Si O O O O O Si O O O O O O Si O O O O O O O Si O O Si O O O O O Hf O O Hf O O O O O Hf Hf Hf O Hf O O O O Hf O O O Hf O O Hf Hf O O O O O O O Hf O O O Hf Hf Hf O O O O O O O O Hf O O O Hf Hf Hf O Hf O Hf O O Hf O O O O Hf Hf Hf O O O Li Li Sr O O O Sr Sr Li O Li Sr O", "tags": "01011101001011010000100101111100011100000000010100001111011111011111100021121221221111222221221111221121121221112112212122112112122221121122122111111111111111", "positions_angstrom": [[8.918, 8.432, 8.204], [4.849, 8.827, 11.891], [9.775, 1.052, 6.971], [8.168, 10.485, 9.785], [2.776, 9.651, 14.133], [5.895, 0.523, 10.91], [4.837, 8.443, 7.802], [7.291, 8.224, 12.553], [6.283, 1.078, 8.418], [0.777, 1.049, 6.383], [5.742, 7.864, 12.857], [5.702, 6.305, 5.374], [0.992, 9.994, 10.216], [5.062, 6.267, 9.787], [7.134, 6.383, 6.246], [3.041, 0.054, 15.395], [3.78, 4.45, 5.119], [2.109, 9.531, 5.258], [1.842, 8.138, 6.1], [5.511, 2.351, 7.773], [8.974, 10.289, 12.385], [2.535, 3.349, 7.073], [4.111, 5.93, 5.77], [8.395, 3.983, 10.345], [6.579, 3.515, 7.55], [9.172, 2.124, 13.76], [0.755, 0.942, 9.603], [5.022, 4.007, 11.609], [8.837, 0.584, 13.864], [8.1, 8.902, 9.544], [4.159, 5.885, 7.394], [8.142, 3.76, 7.272], [2.794, 3.078, 8.642], [9.789, 8.549, 14.945], [0.918, 3.547, 11.068], [8.801, 8.663, 12.282], [8.94, 2.442, 6.671], [2.239, 0.499, 5.956], [9.228, 8.556, 6.614], [8.087, 7.658, 5.844], [5.133, 6.892, 8.237], [8.111, 5.044, 6.247], [3.501, 2.99, 5.808], [4.367, 2.756, 8.841], [4.866, 2.257, 6.298], [0.53, 1.944, 10.894], [2.849, 6.98, 5.451], [7.306, 5.084, 10.85], [3.508, 9.333, 8.132], [3.264, 0.193, 7.238], [6.653, 6.576, 7.788], [2.259, 8.384, 7.669], [6.49, 8.664, 9.785], [9.06, 8.228, 10.704], [1.583, 3.763, 12.495], [5.264, 9.534, 10.528], [0.204, 7.961, 6.156], [1.942, 3.983, 9.769], [7.625, 2.482, 10.545], [5.458, 6.333, 12.405], [5.438, 8.101, 14.388], [9.844, 8.021, 13.327], [8.663, 4.085, 8.783], [7.046, 1.113, 9.879], [3.89, 9.707, 9.671], [9.857, 4.194, 11.024], [5.668, 5.356, 11.065], [2.042, 1.632, 8.901], [8.247, 8.386, 15.438], [9.102, 10.183, 6.362], [2.8, 1.732, 5.026], [9.939, 0.973, 8.591], [10.331, 8.051, 22.548], [5.048, 7.917, 19.299], [7.297, 0.352, 14.313], [6.83, 2.803, 22.55], [1.572, 2.665, 19.009], [1.584, 4.097, 22.922], [3.331, 1.328, 21.16], [6.669, 5.505, 17.264], [10.329, 9.303, 20.964], [3.331, 2.802, 22.548], [5.322, 1.997, 16.743], [10.236, 9.222, 18.861], [3.364, 2.326, 17.292], [6.428, 9.42, 15.553], [8.581, 1.658, 22.974], [3.331, 6.579, 21.162], [6.832, 6.578, 21.162], [8.579, 9.346, 22.922], [8.581, 5.466, 21.449], [1.649, 10.44, 19.272], [10.332, 6.581, 21.158], [1.58, 1.656, 22.972], [1.52, 1.295, 17.517], [3.358, 7.691, 17.311], [1.983, 1.354, 15.308], [10.452, 3.978, 18.812], [3.331, 8.052, 22.549], [5.08, 1.656, 22.974], [1.904, 5.493, 15.135], [6.177, 8.198, 17.11], [10.33, 1.329, 21.162], [0.041, 5.312, 17.286], [9.955, 10.204, 14.701], [5.081, 6.906, 22.974], [4.962, 6.54, 17.842], [6.83, 9.302, 20.965], [10.33, 4.053, 20.968], [6.888, 0.248, 17.175], [6.701, 9.258, 18.84], [8.632, 1.426, 17.723], [6.832, 8.051, 22.549], [8.561, 8.123, 18.54], [1.621, 5.14, 19.38], [5.077, 4.097, 22.923], [8.577, 4.098, 22.924], [7.289, 2.853, 16.958], [6.831, 1.329, 21.162], [5.336, 2.867, 18.623], [8.583, 6.906, 22.974], [5.081, 0.216, 21.449], [8.425, 0.078, 19.327], [5.341, 3.184, 15.089], [3.33, 4.052, 20.964], [3.362, 3.795, 18.823], [6.998, 4.1, 18.782], [1.58, 0.216, 21.447], [5.125, 5.213, 19.383], [5.08, 5.466, 21.45], [5.08, 9.346, 22.922], [8.579, 0.217, 21.449], [6.83, 4.051, 20.966], [1.051, 7.835, 18.536], [3.314, 9.138, 18.778], [1.579, 9.347, 22.92], [4.949, 10.404, 19.16], [8.682, 5.265, 19.346], [3.331, 9.301, 20.965], [10.331, 2.802, 22.55], [1.647, 6.483, 16.812], [1.58, 5.467, 21.45], [1.58, 6.906, 22.974], [8.648, 2.771, 19.138], [4.717, 0.332, 15.536], [7.864, 7.134, 17.01], [0.381, 8.395, 9.725], [1.261, 0.266, 12.806], [10.334, 2.572, 17.115], [3.438, 5.178, 17.384], [10.235, 0.103, 17.418], [3.579, 4.661, 13.737], [6.261, 2.281, 13.016], [6.702, 4.28, 15.889], [2.741, 10.148, 16.986], [9.804, 6.604, 18.711], [0.369, 3.639, 14.947], [0.381, 7.852, 15.829]]}, "structure_after_r2SCAN": {"cell_angstrom": [10.5, 10.5, 28.0], "elements": "O O Si O O O O O O O Si O O O Si Si O O Si Si O O Si Si O O Si O Si Si O Si Si Si Si Si O Si Si O Si O Si O O O O O Si O O O O O O Si O O O O O O O Si O O Si O O O O O Hf O O Hf O O O O O Hf Hf Hf O Hf O O O O Hf O O O Hf O O Hf Hf O O O O O O O Hf O O O Hf Hf Hf O O O O O O O O Hf O O O Hf Hf Hf O Hf O Hf O O Hf O O O O Hf Hf Hf O O O Li Li Sr O O O Sr Sr Li O Li Sr O", "tags": "01011101001011010000100101111100011100000000010100001111011111011111100021121221221111222221221111221121121221112112212122112112122221121122122111111111111111", "positions_angstrom": [[8.918, 8.432, 8.204], [4.81, 8.794, 11.82], [9.775, 1.052, 6.971], [8.154, 10.501, 9.729], [2.848, 10.166, 13.794], [5.878, 0.516, 10.887], [4.837, 8.443, 7.802], [7.26, 8.315, 12.526], [6.283, 1.078, 8.418], [0.777, 1.049, 6.383], [5.723, 7.905, 12.826], [5.702, 6.305, 5.374], [0.99, 10.119, 10.32], [5.032, 6.299, 9.786], [7.134, 6.383, 6.246], [3.04, 0.429, 15.165], [3.78, 4.45, 5.119], [2.109, 9.531, 5.258], [1.842, 8.138, 6.1], [5.511, 2.351, 7.773], [8.862, 10.423, 12.247], [2.535, 3.349, 7.073], [4.111, 5.93, 5.77], [8.351, 4.012, 10.348], [6.579, 3.515, 7.55], [9.337, 2.31, 13.504], [0.733, 1.002, 9.612], [4.887, 4.051, 11.582], [8.774, 0.847, 13.64], [8.106, 8.921, 9.523], [4.159, 5.885, 7.394], [8.142, 3.76, 7.272], [2.794, 3.078, 8.642], [9.778, 8.853, 14.839], [0.86, 3.674, 10.994], [8.757, 8.798, 12.248], [8.94, 2.442, 6.671], [2.239, 0.499, 5.956], [9.228, 8.556, 6.614], [8.087, 7.658, 5.844], [5.133, 6.892, 8.237], [8.111, 5.044, 6.247], [3.501, 2.99, 5.808], [4.367, 2.756, 8.841], [4.866, 2.257, 6.298], [0.4, 2.113, 10.765], [2.849, 6.98, 5.451], [7.233, 5.09, 10.814], [3.508, 9.333, 8.132], [3.264, 0.193, 7.238], [6.653, 6.576, 7.788], [2.259, 8.384, 7.669], [6.496, 8.67, 9.756], [9.049, 8.276, 10.706], [1.532, 3.83, 12.427], [5.265, 9.527, 10.491], [0.204, 7.961, 6.156], [1.927, 4.035, 9.704], [7.616, 2.504, 10.517], [5.493, 6.354, 12.424], [5.39, 8.255, 14.33], [9.827, 8.187, 13.278], [8.663, 4.085, 8.783], [7.045, 1.128, 9.888], [3.888, 9.732, 9.647], [9.818, 4.358, 10.992], [5.609, 5.37, 11.079], [2.047, 1.644, 8.911], [8.214, 8.701, 15.283], [9.102, 10.183, 6.362], [2.8, 1.732, 5.026], [9.939, 0.973, 8.591], [10.24, 8.552, 22.257], [4.985, 8.388, 19.049], [7.229, 0.69, 14.089], [6.74, 3.304, 22.26], [1.47, 3.142, 18.721], [1.493, 4.597, 22.631], [3.24, 1.829, 20.87], [6.561, 5.871, 16.953], [10.238, 9.803, 20.674], [3.24, 3.303, 22.258], [5.281, 2.234, 16.718], [10.167, 9.675, 18.594], [3.328, 2.642, 17.163], [6.41, 9.713, 15.335], [8.49, 2.158, 22.684], [3.24, 7.08, 20.872], [6.741, 7.079, 20.871], [8.489, 9.847, 22.632], [8.49, 5.967, 21.159], [1.568, 10.898, 18.98], [10.241, 7.081, 20.868], [1.489, 2.156, 22.682], [1.451, 1.729, 17.243], [3.231, 8.054, 17.158], [2.026, 1.762, 15.094], [10.329, 4.412, 18.526], [3.24, 8.553, 22.259], [4.99, 2.157, 22.683], [1.647, 5.823, 15.057], [6.133, 8.561, 16.9], [10.24, 1.83, 20.871], [-0.258, 5.762, 17.043], [9.888, 10.482, 14.519], [4.991, 7.407, 22.684], [4.893, 6.963, 17.577], [6.739, 9.802, 20.675], [10.239, 4.554, 20.677], [6.877, 0.59, 16.908], [6.659, 9.664, 18.587], [8.581, 1.848, 17.459], [6.742, 8.552, 22.258], [8.467, 8.575, 18.314], [1.578, 5.655, 18.917], [4.986, 4.598, 22.632], [8.487, 4.599, 22.634], [7.185, 3.215, 16.745], [6.74, 1.83, 20.872], [5.273, 3.289, 18.477], [8.492, 7.406, 22.684], [4.99, 0.716, 21.159], [8.361, 0.542, 19.052], [5.154, 3.375, 15.03], [3.24, 4.553, 20.674], [3.303, 4.21, 18.546], [6.925, 4.537, 18.516], [1.489, 0.717, 21.156], [5.026, 5.673, 19.1], [4.99, 5.967, 21.159], [4.989, 9.847, 22.632], [8.489, 0.718, 21.159], [6.74, 4.552, 20.676], [0.902, 8.225, 18.365], [3.265, 9.585, 18.526], [1.488, 9.847, 22.63], [4.873, 10.901, 18.746], [8.544, 5.736, 19.08], [3.24, 9.801, 20.674], [10.24, 3.303, 22.26], [1.54, 6.784, 16.81], [1.489, 5.967, 21.159], [1.489, 7.407, 22.684], [8.589, 3.221, 18.864], [4.715, 0.647, 15.308], [7.818, 7.437, 16.817], [0.455, 8.455, 10.211], [1.121, 0.937, 12.866], [10.254, 3.013, 16.828], [3.459, 5.517, 17.013], [10.172, 0.535, 17.132], [3.409, 4.858, 13.976], [5.438, 2.079, 13.035], [6.479, 4.549, 15.644], [2.666, 10.506, 16.713], [9.662, 7.079, 18.508], [-0.1, 4.296, 14.73], [0.383, 8.248, 15.758]]}, "run_times": ["melt and quench of 2 cells with the learned potential PET-MAD, 64 runs (158 atoms): 2,682 to 5,552 s each on 4 vCPUs (AMD EPYC, Intel Xeon).", "r²SCAN relaxation, 128 runs (158 atoms): 75 to 1,528 s each on 16 vCPUs (AMD EPYC, Intel Xeon).", "HSE06 single point, 4 runs (158 atoms): 374 to 922 s each on 16 vCPUs (AMD EPYC, Intel Xeon)."]}